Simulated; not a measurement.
{"formula": "Sc2Mn3Si4", "space_group": "P2_1/c", "property": "magnetic ground state among collinear orders", "method": {"name": "r²SCAN", "program": "dft", "known_error": "On metals of V to Ni other than oxides and halides in our tests, it told rightly whether a magnet has a net moment or is an antiferromagnet in 82 of 96, made strong magnets' net moments 14% too large on average, and gave moments to 13 of 22 that have no magnetic order. Its competing phases and elements may have used any of our builds. Put on one zero, their energies agreed within 0.13 meV per atom in nine of ten, but about one magnetic run in fifty ended in another state."}, "notes": ["The moments are spins alone, and a site's is that within a sphere whose radius is about 0.4 of its atom's shortest bond.", "A label such as Mn1 counts that element's sites, in the structure's order.", "Plain r²SCAN's moments in the antiferromagnetic metals that we tested were about right where the measured ones are large, but 1 to 2 μB too high where those are about 2 μB or less. Plain r²SCAN also gives moments, small or large, to many metals that have no magnetic order."], "caution": "Some of these results are doubtful; see the notes after them.", "values": {"magnetic_order": "antiferromagnetic", "kind_of_order_is_decided_in_this_method": true, "net_moment_μB_per_formula_unit": 0.0, "site_moments_μB": {"Sc": [0.08, -0.08], "Mn1": [2.85, -2.85], "Mn2": [2.68, -2.68], "Si1": [0.1, -0.1], "Si2": [0.05, -0.05]}, "list_of_orders": [{"order": "the ground state's order (spins opposed in none of the Mn1–Mn2 pairs at 2.87 Å, all of the Mn2–Mn2 pairs at 4.33 Å, none at 4.34 Å and none of the Mn1–Mn1 pairs at 4.62 Å)", "energy_meV_per_magnetic_atom": -79}, {"order": "spins opposed in half of the Mn1–Mn2 pairs at 2.87 Å, all of the Mn2–Mn2 pairs at 4.33 Å, all at 4.34 Å and all of the Mn1–Mn1 pairs at 4.62 Å", "energy_meV_per_magnetic_atom": -71}, {"order": "spins opposed in 1/4 of the Mn1–Mn2 pairs at 2.87 Å, half of the Mn2–Mn2 pairs at 4.33 Å, half at 4.34 Å and half of the Mn1–Mn1 pairs at 4.62 Å", "energy_meV_per_magnetic_atom": -68}, {"order": "parallel spins", "energy_meV_per_magnetic_atom": 0}, {"order": "spins opposed in all of the Mn1–Mn2 pairs at 2.87 Å, all of the Mn2–Mn2 pairs at 4.33 Å, none at 4.34 Å and none of the Mn1–Mn1 pairs at 4.62 Å", "energy_meV_per_magnetic_atom": 12.5}]}, "structure": {"cell": {"a": 6.507, "b": 6.564, "c": 6.488, "beta": 109.33}, "sites": [["Sc", "4e", 0.3117, 0.1722, 0.4383], ["Mn", "2a", 0, 0, 0], ["Mn", "4e", 0.2579, 0.6586, 0.2524], ["Si", "4e", 0.006, 0.6337, 0.8706], ["Si", "4e", 0.408, 0.5459, 0.6331]], "relaxed_in": "r²SCAN", "starting_structure": "a calculated one from the Alexandria database"}, "ground_state": {"method": "r²SCAN", "program": "dft", "energy_above_hull_meV_per_atom": 9}, "notes_on_the_results": {"notes": ["By their coarse meshes of k-points, the list's energies can be several meV off.", "Spins are parallel out to 3.46 Å, and opposed in all of the Mn2–Mn2 pairs at 4.23 Å and in none at 4.36 Å. The spins form (100) layers 1.6 to 3.0 Å apart, three up and three down.", "This is the lowest state found from 25 collinear starts. The list's distances and energies, per Mn, are from rougher runs with fewer k-points, on the structure relaxed from parallel spins. With the two compared states relaxed and with the full k-points, this state lies 91 meV per Mn below parallel spins. The list leaves out further states, from −57 up."]}}